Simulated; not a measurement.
{"formula": "LuVO4", "space_group": "I4_1/a", "property": "band gap under pressure", "method": {"name": "r²SCAN, from cells of slightly less and more volume with the shape and atoms relaxed, at 0 K", "program": "dft", "known_error": "In our tests of r²SCAN on nine mostly stiff crystals without moments, the gap's dE/d ln V was on average 1.0 eV from the measured one and its dE/dP 7 meV per GPa, though a soft crystal's error per GPa can be many times that."}, "notes": ["The remaining notes are on the crystal's structure and ground state.", "A real form can lie above another if it is made at high pressure or temperature. DFT can also misrank two forms, as r²SCAN puts rutile above anatase, and hcp Co above bcc.", "In our tests on thirteen oxides of pentavalent V, the gap in r²SCAN was from 13% narrower than the measured one to 30% wider, and more often wider."], "caution": "Some of these results are doubtful; see the notes after them.", "values": {"gap_slope_with_pressure_meV_per_GPa": 2.1, "gap_slope_with_log_volume_eV": -0.34, "least_direct_gap_slope_with_log_volume_eV": -0.34, "hydrostatic_bulk_modulus_GPa": 165}, "measured": ["Measured on LuVO4 (I41/amd): bulk modulus 147 GPa (powder, high-pressure X-ray diffraction in methanol-ethanol).", "Measured on LuVO4 (I41/amd): pressure slope of the gap 18.9 meV/GPa (by optical absorption, on a single crystal)."], "structure": {"origin_choice": 2, "cell": {"a": 4.97, "c": 10.992}, "sites": [["Lu", "4a", 0, 0.25, 0.125], ["V", "4b", 0, 0.25, 0.625], ["O", "16f", 0.1502, 0.006, 0.2938]], "relaxed_in": "r²SCAN", "starting_structure": "a calculated one from the Materials Project"}, "ground_state": {"method": "r²SCAN", "program": "dft", "energy_above_hull_meV_per_atom": 21, "band_gap_eV": 2.94, "magnetic_order": "none"}, "notes_on_the_results": {"notes": ["With 2% less and more volume (steps of 0.02 in ln V), and the shape and atoms relaxed, the pressure changes by +3.45 and −3.13 GPa, which is a bulk modulus of 165 GPa. Each 1% of volume changes a by 0.28% and c by 0.44%.", "The r²SCAN gap changes by +7 meV when squeezed and by −6 meV when stretched, so dE/d ln V is −0.34 eV and dE/dP is 2.1 meV per GPa.", "The gap stays direct, so the least direct gap has nearly the same slope.", "A slope of under 1 eV in the volume is within the method's error, so even its sign is unsure.", "The remaining notes are on the crystal's structure and ground state.", "The crystal lies 21 meV per atom above another structure of this formula, a measured one (COD 9013518) in space group I4_1/amd."]}, "run_times": {"this_property": ["r²SCAN relaxation in a fixed cell, 5 runs (12 atoms, 288 k-points): from 4 s (1 step) to 22 s (5 steps) on 16 vCPUs (AMD EPYC), summing to 56 s.", "r²SCAN single point with band energies, 3 runs (12 atoms, 75 k-points): from 11 s to 12 s (both of those: bands at 24 k-points) on 4 vCPUs (AMD EPYC), summing to 35 s.", "Together these used 17 vCPU-minutes."]}}